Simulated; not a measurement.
{"formula": "RuSi", "space_group": "P2_13", "property": "point defect", "of": {"defect": "interstitial H"}, "method": {"name": "r²SCAN supercell at one k-point, searched from several starting structures in PBEsol, corrected for its size, and set against HSE06's band edges, with the energies of the states that are stable or nearly so from a larger supercell of 160 atoms", "program": "VASP 6.6.1, with our DFT code for the band edges and the permittivity, and pydefect 0.10.1 for the correction", "known_error": "Hydrogen's levels were 0.07 eV from measured ones on average in eight semiconductors; formation energies were 0.5 eV off for Schottky and Frenkel pairs, nearly all in halides, and a like calculation of neutral oxygen vacancies was 0.8 eV off; those tests had no larger supercell."}, "notes": ["Charges from +1 to −1 were calculated, in a supercell of 72 atoms whose images lie 10.5 Å apart. There, at one mean-value k-point, away from Γ, VASP relaxed 18 defect structures with PBEsol, and then, with r²SCAN, the best at each charge that the defect held. A relaxation stops, often at its first step in the second functional, once it is predicted to gain under 4 meV more in the first or 8 meV in the second, and that gain is counted. One that runs out of steps may have up to 50 meV left. The size correction (after Kumagai and Oba) uses a static permittivity of 46, from our DFT code's perturbation theory with r²SCAN. That functional gives this crystal a direct gap of only 0.40 eV, so the permittivity is a rough one, from a coarse k-mesh that avoids the points of high symmetry.", "H₂ is taken as no richer than at 1000 K and 1 bar, and all else is at 0 K.", "Only the nearest neighbours are listed, so longer bonds may be left out.", "The remaining notes are on the crystal's structure and ground state.", "In an intermetallic compound, boride, carbide or silicide of a transition metal, the gap in r²SCAN can be too wide as well as too narrow."], "caution": "Some of these results are doubtful; see the notes after them.", "structure": {"cell": {"a": 4.705}, "sites": [["Ru", "4a", 0.1207, 0.1207, 0.1207], ["Si", "4a", 0.4125, 0.4125, 0.4125]], "relaxed_in": "r²SCAN", "starting_structure": "a calculated one from the Materials Project"}, "values": {"host_band_gap_eV": 0.74, "stable_charges": [1, 0], "further_charges_may_be_stable": true, "transition_levels": [{"charges": "+1/0", "above_valence_band_eV": null, "below_conduction_band_eV": null}], "formation_energy_with_fermi_level_at_valence_band_top_eV": {"+1": 1.11, "0": null}, "formation_energy_with_fermi_level_in_mid_gap_eV": 1.48, "growth_for_these_energies": {"favours_the_defect": "most", "chemical_potentials_from_elements_at_0_K_eV": {"H": -0.71}, "in_equilibrium_with": ["H₂ gas at 1000 K and 1 bar"]}}, "ground_state": {"method": "r²SCAN", "program": "our DFT code", "energy_above_hull_meV_per_atom": 0, "magnetic_order": "none"}, "notes_on_the_results": {"notes": ["Aligned by the mean electrostatic potential, HSE06's valence-band top lies 0.29 eV below r²SCAN's, and its conduction-band bottom 0.16 eV above r²SCAN's, whose gap is 0.29 eV with the supercell's settings. Unless it is said below, a deep level stays put while those edges move, so its depth changes by that edge's shift.", "With r²SCAN, VASP also relaxed the states that are stable or nearly so in a larger supercell, of 160 atoms whose images lie 14.1 Å apart, and corrected them likewise. That changed their energies by −0.01 eV at +1. The results include those changes, while the structures and any other state's energy are the first cell's. Counting from the valence-band top, the first cell alone gave (+1/0) not settled.", "The level (+1/0) isn't settled: at a charge of 0, no state was found that holds its electron, but with a calculated band mass of 20 free-electron masses that would be bound too tightly for a hydrogen-like model. It isn't known whether the defect can turn negative.", "At a charge of +1, it has 3 Ru at 1.83 Å and 3 Si at 2.14 Å.", "These further numbers aren't settled. With a calculated band mass of 20 free-electron masses, a hydrogen-like model would bind the electron at a charge of 0 by roughly 0.13 eV, though it doesn't hold for so tight an orbit.", "These numbers aren't settled, and are only for information. With the Fermi level at the valence-band top, the formation energy came out at 1.80 eV or less at a charge of 0. A bound isn't a run's energy, but that of the next charge with a weakly bound carrier added."]}, "run_times": {"this_property": ["Our DFT code, r²SCAN single point (8 atoms, 5×5×5 k-mesh): 2 s on 4 vCPUs (AMD EPYC).", "Our DFT code, HSE06 single point with band energies, 3 runs (8 atoms, 128 k-points): from 31 s (bands at 3 k-points) to 77 s (bands at 10 k-points) on 16 vCPUs (AMD EPYC), summing to 3.0 min.", "Our DFT code, r²SCAN single point with band energies (8 atoms, 250 k-points, bands at 4 k-points): 3 s on 4 vCPUs (AMD EPYC).", "Our DFT code, r²SCAN DFPT permittivity and Born charges with their ground state (8 atoms, 5×5×5 k-mesh): 69 s on 4 vCPUs (AMD EPYC).", "Our DFT code, r²SCAN DFPT Γ-point phonons with their ground state (8 atoms, 5×5×5 k-mesh): 4.8 min on 4 vCPUs (AMD EPYC).", "pydefect, finite-size charge corrections, 19 runs: 2 to 3 s each on 4 vCPUs (AMD EPYC), summing to 41 s.", "Its runs, timed or not, include those on the perfect crystal, and any on an element, but not those behind its hull of competing phases."]}}